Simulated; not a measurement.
{"formula": "Fe2V4O13", "space_group": "P2_1/c", "property": "relaxed structure and formation energy", "method": {"name": "r²SCAN+U (U = 2.5 eV on Fe and 1 eV on V)", "program": "dft", "known_error": "On oxides and halides with a U in our tests, it missed measured formation enthalpies by 0.03 eV per atom and volumes by 1% on average. Its competing phases and elements may have used any of our builds. Put on one zero, their energies agreed within 0.13 meV per atom in nine of ten, but about one magnetic run in fifty ended in another state."}, "notes": ["The hull is built from a list of measured and predicted phases of these elements, in the same method. Most of those were relaxed by a learned potential and then loosely by DFT, which in a few left the potential's cell as it was.", "The energies of the metals with a U, and of O₂, F₂ and Cl₂, each have a shift that is fitted to measured formation enthalpies.", "A label such as Fe1 counts that element's sites, in the structure's order.", "The formation energy is relative to Fe's fitted energy, V's fitted energy and O₂'s fitted energy.", "Our list of phases has no other structure of this formula, so none was compared.", "In our tests on oxides, the gap in r²SCAN with a U missed measured ones by 0.5 eV on average, and was about as often too wide as too narrow.", "r²SCAN+U can choose the wrong magnetic order, or give one to a crystal that really has none."], "caution": "Some of these results are doubtful; see the notes after them.", "structure": {"cell": {"a": 8.383, "b": 9.401, "c": 14.679, "beta": 103.32}, "sites": [["Fe", "4e", 0.0645, -0.0033, 0.2462], ["Fe", "4e", 0.4515, -0.0013, 0.2686], ["V", "4e", 0.11, 0.7707, 0.9213], ["V", "4e", 0.2071, 0.7137, 0.1557], ["V", "4e", 0.2838, 0.209, 0.8414], ["V", "4e", 0.4952, 0.2143, 0.0778], ["O", "4e", 0.033, 0.1146, 0.1303], ["O", "4e", 0.0919, 0.6194, 0.8622], ["O", "4e", 0.0961, 0.141, 0.8234], ["O", "4e", 0.1011, 0.6115, 0.213], ["O", "4e", 0.0979, 0.7369, 0.0378], ["O", "4e", 0.248, 0.6209, 0.7112], ["O", "4e", 0.2658, 0.1134, 0.3044], ["O", "4e", 0.3048, 0.6541, 0.4236], ["O", "4e", 0.3737, 0.2977, 0.4632], ["O", "4e", 0.388, 0.6371, 0.16], ["O", "4e", 0.3934, 0.1178, 0.7803], ["O", "4e", 0.4238, 0.1123, 0.1512], ["O", "4e", 0.489, 0.6193, 0.8838]], "relaxed_in": "r²SCAN+U (U = 2.5 eV on Fe and 1 eV on V)", "before_relaxation": {"source": "a calculated one from the Materials Project", "space_group": "P2_1/c", "cell": {"a": 8.597, "b": 9.561, "c": 14.899, "beta": 103.85}, "sites": [["Fe", "4e", 0.056, 0.0001, 0.2297], ["Fe", "4e", 0.4385, 0.0017, 0.2461], ["V", "4e", 0.1224, 0.7469, 0.9261], ["V", "4e", 0.209, 0.7025, 0.1602], ["V", "4e", 0.2812, 0.2208, 0.8426], ["V", "4e", 0.4865, 0.2409, 0.074], ["O", "4e", 0.007, 0.1203, 0.1141], ["O", "4e", 0.0936, 0.6113, 0.851], ["O", "4e", 0.0999, 0.1432, 0.8327], ["O", "4e", 0.104, 0.6138, 0.2249], ["O", "4e", 0.1095, 0.688, 0.0389], ["O", "4e", 0.2355, 0.6181, 0.6939], ["O", "4e", 0.2556, 0.1185, 0.2808], ["O", "4e", 0.3221, 0.6841, 0.4404], ["O", "4e", 0.3579, 0.2317, 0.4625], ["O", "4e", 0.3965, 0.6341, 0.1807], ["O", "4e", 0.4064, 0.1125, 0.8036], ["O", "4e", 0.4108, 0.1151, 0.1314], ["O", "4e", 0.4842, 0.6098, 0.8634]]}}, "values": {"formation_energy_eV_per_atom": -2.169, "energy_above_hull_meV_per_atom": 0, "band_gap_eV": 2.58, "gap_is_direct": false, "least_direct_gap_eV": 2.6, "density_g_per_cm3": 3.09, "volume_Å3_per_atom": 14.81, "magnetic_order": "antiferromagnetic", "kind_of_order_is_decided_in_this_method": true, "net_moment_μB_per_formula_unit": 0.0, "dimensions_of_bonding": 3, "is_polar": false, "nearest_neighbours_Å": {"V–O": 1.65, "Fe–O": 1.96}, "neighbours": {"Fe1 and Fe2": "6 O at 1.96 to 2.06 Å [FeO₆ octahedron, angles 78 to 99°]", "V1, V2, V3 and V4": "4 O at 1.65 to 1.77 Å [VO₄ tetrahedron]", "O1, O2, O3, O4, O10, O11, O12 and O13": "1 V at 1.65 to 1.67 Å and 1 Fe at 1.96 to 2.00 Å (V–O–Fe 134 to 169°)", "O5 and O8": "2 V at 1.76 to 1.77 Å (138 to 147° apart)", "O6 and O7": "1 V at 1.75 Å and 2 Fe at 2.03 to 2.06 Å", "O9": "2 V at 1.76 and 1.77 Å (169° apart)"}, "shortest_distances_of_other_pairs_Å": {"Fe–Fe": 3.19, "V–V": 3.31, "Fe–V": 3.32}, "lowest_mixture_of_other_formulas": [{"formula": "FeVO4", "space_group": "P-1", "share_of_atoms": 0.632, "formation_energy_eV_per_atom": -2.071, "structure_is_from": "the Materials Project"}, {"formula": "V2O5", "space_group": "P4/n", "share_of_atoms": 0.368, "formation_energy_eV_per_atom": -2.296, "structure_is_from": "our own calculations"}], "energy_above_that_mixture_meV_per_atom": -15}, "measured": ["Measured on Fe2V4O13 (phase not stated): density 3.12 g/cm³ (crystalline phase).", "Measured: volume 14.63 Å³/atom (153 K, diffraction).", "Measured: volume 14.66 Å³/atom (diffraction)."], "notes_on_the_results": {"notes": ["DFT reaches this structure both by itself and after a learned potential has taken the relaxation's first steps. No distortion of lower symmetry was looked for, except any that an order of spins or orbitals brings, so the crystal may be unstable against one.", "The crystal's relaxation moved far from the starting structure.", "Through its 6 O, each Fe shares an edge with 1 Fe, and corners with 6 V. Through their 4 O, V1 and V4 each share corners with 2 Fe and 2 V (V–O–V 138 to 169°). Through their 4 O, V2 and V3 each share corners with 4 Fe and 1 V (V–O–V 147 to 169°).", "The V₂O₅ in the mixture lies 11 meV per atom below a measured form, which is in space group Pmmn (COD 2020756).", "Occupations of the d shells' natural orbitals, out of 1 for each spin, with U = 2.5 eV on Fe and 1 eV on V: Fe1, majority 0.99 × 3, 0.98 × 2 and minority 0.24, 0.23, 0.09 × 2, 0.08; Fe2, majority 0.99 × 3, 0.98 × 2 and minority 0.24, 0.23, 0.09 × 2, 0.08; V1, majority 0.37, 0.35, 0.32, 0.31, 0.28 and minority 0.36, 0.34, 0.31, 0.29, 0.28; V2, 0.36, 0.34, 0.32, 0.30, 0.29 in both spins. Other sites are left out.", "The band gap is indirect, from the zone-boundary point k = (0.5, 0, −0.5) to Γ. The least direct gap lies at a point near k = (0.41, 0, −0.33). Here k is in the reciprocal axes of the conventional cell."]}, "run_times": {"relaxation_and_ground_state": ["The learned potential PET-OMat, first guess at the structure, which DFT may not use (76 atoms): 25 s on 4 vCPUs (AMD EPYC).", "r²SCAN+U single point, 58 runs: from 17 s (76 atoms, 8 k-points, light settings) to 1.7 min (76 atoms, 36 k-points, spin-polarised) on 16 vCPUs, summing to 35 min.", "r²SCAN+U relaxation, 4 runs (76 atoms, spin-polarised): from 44 s (12 k-points, 4 steps) to 85 s (12 k-points, 7 steps) on 16 vCPUs (AMD EPYC), summing to 4.3 min.", "r²SCAN+U single point with band energies, 3 runs (76 atoms, 36 k-points, spin-polarised): from 2.5 min (bands at 11 k-points) to 4.0 min (bands at 44 k-points) on 16 vCPUs (AMD EPYC), summing to 9.6 min.", "Together these used 13 vCPU-hours."]}}